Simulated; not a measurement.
{"formula": "Be2Si2AsP3", "space_group": "C2", "property": "point defect", "of": {"defect": "Nb on Si's site"}, "method": {"name": "HSE06 supercell at one k-point, with the atoms held where r²SCAN left them after a search in PBEsol, and corrected for its size", "program": "VASP 6.6.1, with our DFT code for the band gap and the permittivities, and pydefect 0.10.1 for the correction", "known_error": "Twenty donors' levels were 0.13 eV from measured ones on average, but the eight deeper than 0.1 eV were 0.3 off and the worst 1.2."}, "notes": ["Charges from +1 to −3 were calculated, in a supercell of 48 atoms whose images lie 9.7 Å apart. There, at one mean-value k-point, away from Γ, VASP relaxed 20 defect structures with PBEsol, and then, with r²SCAN, the best at each charge that the defect held. A relaxation stops, often at its first step in the second functional, once it is predicted to gain under 4 meV more in the first or 8 meV in the second, and that gain is counted. One that runs out of steps may have up to 50 meV left. The size correction (after Kumagai and Oba) uses a static permittivity of 9.9 to 10.3 by axis.", "Where Nb has a partly filled d or f shell, its levels are less sure, since its structures and spins come from semilocal functionals, and a hybrid too can misplace such a shell.", "Each charge's spin was chosen at a k-point that splits degenerate levels, and in PBEsol unless another came close there, so a higher one may be the true one. Only the nearest neighbours are listed, so longer bonds may be left out.", "The remaining notes are on the crystal's structure and ground state.", "The gap in r²SCAN is typically 20 to 30% too narrow, by our tests."], "values": {"host_band_gap_eV": 1.68, "stable_charges": [1, 0, -1], "transition_levels": [{"charges": "+1/0", "above_valence_band_eV": 0.47, "below_conduction_band_eV": 1.21}, {"charges": "0/-1", "above_valence_band_eV": 1.39, "below_conduction_band_eV": 0.29}]}, "structure": {"cell": {"a": 11.519, "b": 5.168, "c": 5.174, "beta": 116.53}, "sites": [["Be", "4c", 0.128, 0, 0.8702], ["Si", "4c", 0.1268, 0.4867, 0.3824], ["As", "2a", 0, 0.761, 0], ["P", "2b", 0, 0.2283, 0.5], ["P", "4c", 0.25, 0.2424, 0.2379]], "relaxed_in": "r²SCAN", "starting_structure": "a calculated one from the Open Quantum Materials Database"}, "ground_state": {"method": "r²SCAN", "program": "our DFT code", "energy_above_hull_meV_per_atom": 4, "magnetic_order": "none"}, "notes_on_the_results": {"notes": ["VASP then ran HSE06 on three of the defect's structures and on the perfect cell, with the atoms held. Those are the states that were stable in r²SCAN or might become so, with any other spin that lay lowest in PBEsol but that neither of the two could hold, and the hybrid hasn't tested any other charge. The valence-band top is the perfect cell's highest level, moved by r²SCAN's step from its k-point to the true top, and the gap of 1.7 eV is HSE06's by our DFT code.", "As the Fermi level rises through the gap, the defect's charge goes from +1 to 0, then −1. (+1/0) lies 0.47 eV above the valence-band top and 1.21 eV below the conduction-band bottom. (0/−1) lies 1.39 eV above the valence-band top and 0.29 eV below the conduction-band bottom.", "Counting from the valence-band top, the study from r²SCAN's energies, in the same gap, has (+1/0) at 0.64 eV; (0/−1) at 1.46 eV.", "At a charge of +1, it has 3 P at 2.40 Å and 1 As at 2.48 Å, where Si had 3 P at 2.26 Å and 1 As at 2.34 Å. At a charge of 0, with one unpaired electron and 83% of the atoms' spin on one Nb, it has 3 P at 2.41 Å and 1 As at 2.48 Å, where Si had 3 P at 2.26 Å and 1 As at 2.34 Å. At a charge of −1, with two unpaired electrons and 84% of the atoms' spin on one Nb, it has 3 P at 2.43 Å and 1 As at 2.50 Å, where Si had 3 P at 2.26 Å and 1 As at 2.34 Å."]}, "run_times": {"this_property": ["Our DFT code, r²SCAN single point (8 atoms, 75 k-points): 9 s on 4 vCPUs (AMD EPYC).", "Our DFT code, HSE06 single point with band energies (8 atoms, 128 k-points, bands at 1 k-point): 62 s on 16 vCPUs (AMD EPYC).", "Our DFT code, r²SCAN single point with band energies (8 atoms, 128 k-points, bands at 4 k-points): 11 s on 4 vCPUs (AMD EPYC).", "Our DFT code, r²SCAN DFPT Γ-point phonons, permittivity and Born charges with their ground state (8 atoms, 144 k-points, 9×9×9 k-mesh for the density and further k-points of its own for the field's response): 47 s on 16 vCPUs (AMD EPYC).", "pydefect, finite-size charge corrections, 24 runs: 2 to 3 s each on 4 vCPUs (AMD EPYC), summing to 53 s.", "Its runs, timed or not, include those on the perfect crystal, and the semilocal search for the defect's structures."]}}